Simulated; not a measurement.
{"formula": "Cu2AlBSe4", "space_group": "I-4", "property": "point defect", "of": {"defect": "Si on B's site"}, "method": {"name": "r²SCAN supercell at one k-point, searched from several starting structures in PBEsol, corrected for its size, and set against HSE06's band edges", "program": "VASP 6.6.1, with our DFT code for the band edges and the permittivity, and pydefect 0.10.1 for the correction"}, "notes": ["The remaining notes are on the crystal's structure and ground state.", "r²SCAN puts Cu's and Ag's filled d levels too high, so such a compound's gap is typically 0.6 to 1.1 eV too narrow, and can close."], "caution": "Some of these results are doubtful; see the notes after them.", "values": {"host_band_gap_eV": 2.64, "stable_charges": [1, -1], "transition_levels": [{"charges": "+1/-1", "above_valence_band_eV": 1.74, "below_conduction_band_eV": 0.9}], "formation_energy_with_fermi_level_at_valence_band_top_eV": {"+1": 0.1, "0": 2.16, "-1": 3.57, "-2": 6.65, "-3": 9.13}, "formation_energy_with_fermi_level_in_mid_gap_eV": 1.42, "growth_for_these_energies": {"favours_the_defect": "most", "chemical_potentials_from_elements_at_0_K_eV": {"Si": -1.46, "B": -0.37}, "in_equilibrium_with": ["the phases into which the crystal would decompose, in its place", "solid Cu₃BSe₄ from Alexandria", "solid Cu₃SiSe₄ from OQMD"]}, "capture_of_a_carrier": {"charge_before": -1, "captures": "hole", "zero_phonon_line_eV": 1.41, "relaxation_energy_eV": 0.39, "mean_phonon_energy_meV": null, "huang_rhys_factor": null, "classical_barrier_to_nonradiative_capture_eV": null, "emission_peak_if_radiative_eV": 1.02, "emission_width_at_300_K_eV": 0.34}}, "structure": {"cell": {"a": 5.424, "c": 10.442}, "sites": [["Cu", "2a", 0, 0, 0], ["Cu", "2c", 0, 0.5, 0.25], ["Al", "2b", 0, 0, 0.5], ["B", "2d", 0, 0.5, 0.75], ["Se", "8g", 0.222, 0.2754, 0.8645]], "relaxed_in": "r²SCAN", "starting_structure": "a calculated one from the Open Quantum Materials Database"}, "ground_state": {"method": "r²SCAN", "program": "our DFT code", "energy_above_hull_meV_per_atom": 35, "magnetic_order": "none"}, "notes_on_the_results": {"notes": ["Charges from +1 to −3 were calculated, in a supercell of 48 atoms whose images lie 10.0 Å apart. There, at one mean-value k-point, away from Γ, VASP relaxed 20 defect structures with PBEsol, and then, with r²SCAN, the best at each charge that the defect held. A relaxation stops, often at its first step in the second functional, once it is predicted to gain under 4 meV more in the first or 8 meV in the second, and that gain is counted. One that runs out of steps may have up to 50 meV left. The size correction (after Kumagai and Oba) uses a static permittivity of 9.5.", "Aligned by the mean electrostatic potential, HSE06's valence-band top lies 0.63 eV below r²SCAN's, and its conduction-band bottom 0.16 eV above r²SCAN's, whose gap is 1.84 eV with the supercell's settings. Unless it is said below, a deep level stays put while those edges move, so its depth changes by that edge's shift.", "The level (+1/−1) takes more than one electron at once (negative U), and there the charge 0 lies 0.33 eV higher.", "At a charge of +1, it has 4 Se at 2.28 Å, where B had 4 Se at 2.09 Å. At a charge of −1, it has 3 Se at 2.38 to 2.44 Å, 2 Cu at 2.56 Å and 1 Al at 2.74 Å, where B had 4 Se at 2.09 Å (of which 1 Se is now 3.78 Å away), and lies 1.6 Å off the site.", "At a charge of −3 it or the atoms near it can rearrange, but the best such structure that was found misses being stable by 0.29 eV where it comes nearest: it has 2 Cu at 2.31 to 2.65 Å, 2 Se at 2.48 Å and 1 Al at 2.52 Å, where B had 4 Se at 2.09 Å (of which 2 Se are now 3.04 to 3.25 Å away), and lies 1.3 Å off the site, and one Cu atom has moved 1.7 Å towards the defect's site.", "These energies put the crystal 35 meV per atom above its competing phases of other formulas, so it is taken as level with them, which narrows the chemical potentials' range or fixes them.", "At a charge of −1 the defect can capture a hole from the valence-band top, which frees 1.41 eV. The atoms then rearrange, by 10.1 amu^½ Å in mass-weighted distance, and give 0.39 eV to phonons, so the emission peaks at 1.02 eV. Of that relaxation, 0.04 eV is the correction for the cell's size, mostly for the ions' polarisation beyond it. The motion and its forces are only those within the cell. An atom moves by 1.5 Å or more, so that distance is too long if a like site lies nearer. By the forces that set off that motion, the phonons' mean energy is 18 meV, and so the Huang–Rhys factor is 22. That makes the band 0.20 eV wide at half its height in the cold, and 0.34 eV at 300 K. The two states' parabolas cross 0.66 eV up, which is the classical barrier to capture without light. Any error in HSE06's gap passes into these energies. This capture is at the level (0/−1), 1.41 eV above the valence-band top and 1.23 eV below the conduction-band bottom. That isn't among the levels above, since the state at a charge of 0 misses being stable by 0.33 eV where it comes nearest. In that state, with one unpaired electron and 60% of the atoms' spin on one Si and two Se, it has 4 Se at 2.38 to 2.42 Å, where B had 4 Se at 2.09 Å. One pair of parabolas doesn't describe so long a move, so the phonons' energy, the Huang–Rhys factor and the barrier can't be trusted. In our tests in GaN, this method's emission peaks were 0.15 to 0.9 eV too low.", "These further numbers aren't settled. At a charge of 0 the search for a trapped electron found one that is bound by 0.68 eV, but only 23% of it lies on its leading atom. The distortion that traps the electron costs 0.42 eV, so that its light would peak at 1.54 eV.", "Only the nearest neighbours are listed, so longer bonds may be left out. HSE06 often makes so wide a gap too narrow, by a few tenths of an eV or, in the widest, by over 2 eV, so levels may lie further from one edge or both than is given, and one just inside the true gap may be missed. The edges' error also passes into the formation energies of charged states, and of those with a shallow or localised carrier."], "on_the_method": {"known_error": "Twenty donors' levels were 0.15 eV from measured ones on average, but the seven deeper than 0.1 eV were 0.4 off and the worst 1.4; formation energies were 0.5 eV off for Schottky and Frenkel pairs, nearly all in halides, and a like calculation of neutral oxygen vacancies was 0.8 eV off."}}, "run_times": {"this_property": ["Our DFT code, r²SCAN single point (8 atoms, 75 k-points): 7 s on 4 vCPUs (AMD EPYC).", "Our DFT code, HSE06 single point with band energies (8 atoms, 75 k-points, bands at 3 k-points): 53 s on 16 vCPUs (AMD EPYC).", "Our DFT code, r²SCAN single point with band energies (8 atoms, 128 k-points, bands at 4 k-points): 8 s on 4 vCPUs (AMD EPYC).", "Our DFT code, r²SCAN DFPT Γ-point phonons, permittivity and Born charges with their ground state (8 atoms, 5×5×5 k-mesh, further k-points of its own for the field's response): 35 s on 16 vCPUs (AMD EPYC).", "pydefect, finite-size charge corrections, 25 runs: 1 to 3 s each on 4 vCPUs (AMD EPYC), summing to 52 s.", "Its runs, timed or not, include those on the perfect crystal, and any on an element, but not those behind its hull of competing phases."]}}